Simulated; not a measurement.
{"formula": "Ti3Fe20B6", "space_group": "Fm-3m", "property": "orbital make-up of the electronic states", "method": {"name": "r²SCAN, with Löwdin's projections of the states", "program": "our DFT code", "known_error": "In our tests on 61 crystals, our DFT code and VASP agreed within 0.05 eV on a centre and 1 point on a share nine times in ten, but another choice of orbitals often changes a share by 10 to 60% of itself, and typically moves a centre by 0.1 eV, or by 0.3 for an early metal's d and 0.7 for a metal's p."}, "notes": ["Our DFT code projects the states on free atoms' orbitals, made orthogonal by Löwdin's method, and our own script averages over energy, so counts and shares are approximate.", "A shell's centre is the mean energy of the middle 80% of its filled states, over all its element's atoms, and its marks are the means around their 10% and 90% points. Its count includes its share of the bonds, so a formally empty shell has one too.", "Energies are from the Fermi level, and states are counted down to −12 eV, or −17 for Ti 3d and B 2p. A shell may have gaps between its marks, so its centre is a mean and needn't be a level. Weight in a distant band can pull a mark far out, and the centre too.", "Densities of states are of both spins, and are converged to about 5%, except beside narrow peaks and in dips. Those at the Fermi level are averaged over about 0.1 eV, so beside a steep edge they take in its tail.", "The rest of the states lies in shells that aren't named, such as most elements' outer s, or in no orbital, as between the atoms. Most metals' empty p shells aren't projected on, so their neighbours' counts and shares take in part of that weight.", "The remaining notes are on the crystal's structure and ground state.", "r²SCAN puts the magnetic metals Cr, Fe and Co too low in energy beside many of their compounds, so one that has been made can seem unstable, most of all where that element is among its competing phases.", "r²SCAN can give a metal moments that are too large, or that the real one lacks, and can choose the wrong order."], "values": {"filled_shells": {"Ti 3d": {"electrons_per_atom": 2.9, "centre_eV": -2.17, "lower_mark_eV": -4.7, "upper_mark_eV": -0.6}, "Fe 3d": {"electrons_per_atom": 6.7, "centre_eV": -2.82, "lower_mark_eV": -4.9, "upper_mark_eV": -1.0}, "B 2p": {"electrons_per_atom": 3.0, "centre_eV": -4.31, "lower_mark_eV": -6.4, "upper_mark_eV": -1.4}}, "states_at_the_fermi_level_per_eV_per_atom": 0.66, "mean_states_per_eV_per_atom_in_ranges_from_the_fermi_level": {"−1.5 to 0 eV": 0.74, "−0.3 to 0 eV": 0.5, "0 to 0.3 eV": 0.59, "0 to 1.5 eV": 0.75}, "shares_at_the_fermi_level_percent": {"Fe 3d": 74, "Ti 3d": 9, "B 2p": 7, "the rest": 11}, "states_at_the_fermi_level_per_eV_per_atom_of_its_element": {"Ti 3d": 0.55, "Fe 3d": 0.7, "B 2p": 0.21}}, "structure": {"cell": {"a": 10.73}, "sites": [["Ti", "4a", 0, 0, 0], ["Ti", "8c", 0.25, 0.25, 0.25], ["Fe", "32f", 0.3845, 0.3845, 0.3845], ["Fe", "48h", 0, 0.1738, 0.1738], ["B", "24e", 0.2704, 0, 0]], "relaxed_in": "r²SCAN", "starting_structure": "a guess, made by putting other elements into a known structure and scaling its cell"}, "ground_state": {"method": "r²SCAN", "program": "our DFT code", "energy_above_hull_meV_per_atom": 112, "magnetic_order": "ferrimagnetic"}, "notes_on_the_results": {"notes": ["Within 1.5 eV of the Fermi level the density of states, per eV and atom and averaged over about 0.1 eV, is highest (1.42) at the lower end of that range. Within 1.5 eV of the Fermi level it is lowest (0.47) at +0.25 eV."]}, "run_times": {"this_property": ["Our DFT code, r²SCAN single point with density of states (29 atoms, 6×6×6 k-mesh, 11×11×11 k-mesh for the density of states, spin-polarised): 92 s on 16 vCPUs (Intel Xeon)."]}}